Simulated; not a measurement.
{"material": "amorphous SiO₂/largely crystalline HfO₂ with an oxide layer of 75% V and 25% Ta", "family": "dipole layers between amorphous silica and largely crystalline hafnia", "design": {"dopant": "Ta", "codopant": "V", "share": 75}, "added_cations_1e14_per_cm2": {"Ta": 1.81, "V": 5.44}, "method": "Learned potentials made this structure. NEP89 quenched the two films, and PET-MAD relaxed them, and then, with every mass set to 25 u, melted the middle of the stack at 5000 K, held it at 3200 K for 4.5 ps, cooled it to 1400 K in 9 ps and then to 100 K, and relaxed it. r²SCAN at 500 eV (PAW, Γ point, dipole correction) then relaxed it for up to 12 steps, towards 0.12 eV/Å. Atoms tagged 0 stayed where the potentials put them, and those tagged 2 moved as one body. The undoped stacks' and crystalline oxides' values were calculated beforehand in the DFT code, with the same PAW files. A threshold shift is the vacuum step of a blank, which is the same stack with a layer of HfO₂, less this stack's.", "check_against_measurements": "This method missed its check: for six elements, differences between mean shifts were 0.32 V off, where 0.25 was allowed and predicting no change gives 0.44. That supports a large change's direction, and not its size. The other quantities are unchecked. No measured shift was compared for V.", "limits": "There is no silicon channel, gate metal or fixed charge, and the layer was put at the interface by hand. The potentials have no explicit long-range electrostatics. PET-MAD's energies favour large dipoles more than r²SCAN's do, so it probably exaggerates differences between layers. The slab's free faces can set its gap. The melt's height is fixed by an assumed volume for each oxide, which the added thickness mostly repeats.", "note": "This is one small glass. Its step scatters from glass to glass by 0.6 to 1.2 V, depending on the layer, so only the mean of many is a prediction. A state's shares are as the DFT code divides it among the atoms, and another division would give other shares.", "zero_of_the_shifts": "The blank only adds HfO₂ to HfO₂, which should shift nothing, yet its vacuum step lies 0.26 ± 0.05 V from that of the stack with no layer, for an unknown cause. So the zero of these shifts is unsure by about that much, and those from the blank were mostly more negative than the measured ones.", "threshold_shift_of_all_cells_V": {"mean": -0.383, "standard_error": 0.068, "cells": 124, "mean_from_the_stack_with_no_layer": -0.123}, "r2SCAN": {"vacuum_step_hafnia_less_silica_eV": -1.072, "slab_gap_eV": 2.06, "highest_filled_state_shares": {"O": 0.95, "Si": 0.0, "Hf": 0.04, "V": 0.0, "Ta": 0.0}, "lowest_empty_state_shares": {"O": 0.25, "Si": 0.0, "Hf": 0.01, "V": 0.73, "Ta": 0.01}, "threshold_shift_V": -0.823, "largest_force_left_eV_per_angstrom": 0.112, "dopants": {"Ta": {"effective_coordination_number": 5.21, "oxygen_bond_angstrom": 1.942, "share_of_its_oxygens_on_Si": 0.27, "share_of_its_oxygens_on_Hf": 0.27}, "V": {"effective_coordination_number": 3.72, "oxygen_bond_angstrom": 1.709, "share_of_its_oxygens_on_Si": 0.23, "share_of_its_oxygens_on_Hf": 0.36}}, "Si_O_Si_bridges": 44, "oxygens_on_one_Si": 8, "O_O_bonds": 0}, "structure_from_the_learned_potentials": {"cell_angstrom": [10.5, 10.5, 30.0], "elements": "O O O O Si Si O Si Si Si Si O O Si O O O O Si O O O Si O O O Si Si O Si Si Si Si O O O O Si O O O Si O Si O O O O Si O O O O O O Si Si O Si O O O O O Si O O O O Si O O Hf O O O O O O O O O O O O O O Hf O Hf O Hf O O Hf O O O O O Hf Hf O Hf O O O O O Hf O Hf Hf Hf O Hf O Hf O Hf O O O O O O Hf Hf Hf O Hf O O O Hf Hf Hf O O O O Hf Hf O V O Ta O O O O Ta O V V O O O O O O O O V O O V O V O O O", "tags": "1110011010111111010010010010010001010111011110111000001101001110101001011121111211222112221122121211212122222221122212121212111222121121211211121111111111111111111111111111", "positions_angstrom": [[1.69, 3.292, 10.933], [3.194, 9.84, 14.396], [0.466, 6.189, 13.401], [1.158, 9.436, 7.322], [10.282, 9.322, 8.128], [5.404, 6.74, 13.041], [3.1, 6.062, 11.109], [3.871, 9.848, 6.636], [10.103, 5.817, 12.117], [7.702, 5.45, 6.588], [4.118, 0.118, 9.435], [4.259, 8.306, 10.659], [0.608, 5.797, 10.854], [7.82, 8.059, 12.161], [1.835, 8.554, 11.598], [9.46, 4.333, 12.311], [6.388, 6.367, 6.389], [0.852, 0.755, 11.686], [8.786, 3.986, 8.981], [4.925, 8.612, 6.466], [10.356, 4.146, 9.201], [4.45, 1.598, 8.958], [5.206, 7.167, 7.149], [8.322, 1.814, 12.009], [5.641, 7.363, 8.714], [8.546, 9.056, 5.548], [3.173, 7.626, 11.623], [4.771, 2.083, 7.445], [7.656, 3.997, 5.853], [1.207, 4.564, 9.961], [1.164, 9.407, 5.71], [3.706, 4.853, 8.044], [9.131, 0.048, 5.951], [4.713, 4.796, 9.348], [3.899, 6.18, 7.109], [7.934, 3.712, 10.316], [9.299, 10.493, 7.581], [5.427, 3.964, 13.267], [4.509, 3.916, 11.906], [3.967, 7.528, 13.058], [9.624, 7.906, 7.668], [1.417, 9.972, 10.818], [2.386, 6.08, 17.371], [8.189, 3.434, 11.888], [5.62, 10.017, 9.65], [0.422, 7.996, 5.302], [2.869, 0.114, 10.442], [5.641, 6.147, 11.51], [4.476, 5.18, 10.891], [3.931, 3.467, 7.213], [6.352, 2.299, 7.312], [4.395, 0.877, 6.401], [0.125, 0.099, 5.245], [2.744, 9.601, 5.452], [8.421, 9.482, 12.655], [1.688, 2.129, 12.122], [9.46, 7.758, 6.032], [8.951, 6.938, 11.958], [7.792, 2.586, 6.659], [8.871, 6.288, 5.812], [5.255, 5.433, 13.992], [6.977, 3.873, 12.839], [6.714, 7.634, 13.302], [8.246, 1.367, 5.669], [5.706, 8.418, 9.938], [8.867, 2.793, 7.87], [1.04, 2.764, 13.517], [2.251, 5.004, 8.743], [7.91, 5.144, 8.193], [1.044, 6.137, 14.882], [3.472, 9.816, 8.224], [0.29, 9.551, 9.689], [1.906, 2.604, 18.797], [9.0, 2.873, 16.779], [1.476, 9.525, 24.752], [5.692, 6.046, 20.915], [2.609, 0.782, 19.345], [6.479, 2.265, 17.49], [5.989, 4.386, 19.169], [6.718, 6.026, 24.755], [3.133, 9.48, 21.047], [5.956, 7.772, 19.053], [1.79, 7.774, 22.936], [9.533, 9.53, 24.703], [9.53, 6.034, 24.71], [5.649, 2.355, 20.653], [8.475, 2.584, 21.133], [5.571, 0.777, 24.324], [4.32, 4.284, 22.742], [8.162, 6.03, 23.233], [0.273, 0.933, 15.519], [4.61, 7.752, 20.661], [4.32, 0.777, 22.737], [7.046, 4.279, 22.94], [7.139, 6.116, 19.356], [7.045, 0.778, 22.939], [3.191, 6.029, 21.082], [4.276, 6.037, 24.701], [0.477, 6.021, 20.896], [3.218, 7.758, 19.195], [5.574, 4.278, 24.327], [4.276, 0.768, 20.634], [7.044, 7.778, 22.942], [4.511, 4.259, 20.623], [1.794, 0.777, 22.935], [9.573, 0.778, 22.749], [9.532, 2.528, 24.704], [6.719, 9.528, 24.755], [1.791, 4.281, 22.93], [2.908, 9.526, 23.219], [4.277, 9.529, 24.692], [9.703, 0.865, 20.569], [1.964, 9.341, 19.226], [0.328, 0.776, 24.33], [9.572, 4.281, 22.75], [5.57, 7.778, 24.328], [0.113, 1.069, 18.383], [0.328, 4.277, 24.331], [8.072, 0.811, 19.32], [0.326, 7.775, 24.334], [8.442, 9.552, 21.124], [1.475, 6.023, 24.754], [5.695, 9.557, 20.948], [1.475, 2.53, 24.747], [8.561, 4.123, 19.153], [3.226, 2.524, 21.126], [7.137, 2.682, 19.388], [2.911, 6.028, 23.222], [8.161, 9.528, 23.231], [4.278, 2.529, 24.691], [9.885, 4.303, 20.681], [6.719, 2.528, 24.751], [8.629, 10.469, 16.909], [0.396, 4.681, 18.698], [8.163, 2.528, 23.23], [9.828, 7.825, 20.593], [2.91, 2.53, 23.217], [8.43, 6.012, 21.0], [3.78, 2.225, 17.709], [9.573, 7.775, 22.749], [0.486, 2.572, 20.398], [1.939, 6.104, 19.403], [7.083, 9.474, 19.528], [4.32, 7.777, 22.74], [3.551, 5.888, 16.185], [5.346, 0.211, 18.74], [9.518, 4.635, 17.313], [5.085, 0.545, 15.793], [10.431, 5.486, 15.868], [7.08, 8.254, 10.742], [8.406, 7.905, 19.211], [4.33, 0.963, 14.01], [2.435, 5.276, 14.873], [7.652, 0.542, 13.046], [5.115, 1.301, 17.352], [2.344, 9.514, 17.11], [4.048, 7.667, 15.897], [5.854, 0.371, 12.999], [8.115, 5.79, 17.43], [4.696, 4.935, 16.7], [0.398, 9.707, 20.536], [8.022, 0.967, 14.508], [0.676, 7.732, 19.028], [1.32, 2.304, 15.241], [1.227, 3.09, 16.781], [2.824, 1.732, 15.24], [9.664, 1.167, 16.921], [5.044, 2.75, 14.219], [2.738, 8.753, 15.66], [1.393, 7.718, 15.218], [3.16, 1.585, 12.612], [2.958, 4.262, 19.269]]}, "structure_after_r2SCAN": {"cell_angstrom": [10.5, 10.5, 30.0], "elements": "O O O O Si Si O Si Si Si Si O O Si O O O O Si O O O Si O O O Si Si O Si Si Si Si O O O O Si O O O Si O Si O O O O Si O O O O O O Si Si O Si O O O O O Si O O O O Si O O Hf O O O O O O O O O O O O O O Hf O Hf O Hf O O Hf O O O O O Hf Hf O Hf O O O O O Hf O Hf Hf Hf O Hf O Hf O Hf O O O O O O Hf Hf Hf O Hf O O O Hf Hf Hf O O O O Hf Hf O V O Ta O O O O Ta O V V O O O O O O O O V O O V O V O O O", "tags": "1110011010111111010010010010010001010111011110111000001101001110101001011121111211222112221122121211212122222221122212121212111222121121211211121111111111111111111111111111", "positions_angstrom": [[1.668, 3.327, 10.991], [3.475, 9.824, 14.254], [0.7, 6.215, 13.313], [1.158, 9.436, 7.322], [10.282, 9.322, 8.128], [5.478, 6.79, 12.994], [3.165, 6.128, 11.027], [3.871, 9.848, 6.636], [10.201, 5.891, 12.114], [7.702, 5.45, 6.588], [4.151, 0.109, 9.425], [4.365, 8.386, 10.705], [0.626, 5.84, 10.794], [7.9, 8.128, 12.121], [1.887, 8.574, 11.565], [9.489, 4.446, 12.347], [6.388, 6.367, 6.389], [0.9, 0.766, 11.698], [8.786, 3.986, 8.981], [4.925, 8.612, 6.466], [10.359, 4.129, 9.205], [4.45, 1.598, 8.958], [5.206, 7.167, 7.149], [8.539, 1.9, 12.107], [5.641, 7.363, 8.714], [8.546, 9.056, 5.548], [3.234, 7.668, 11.594], [4.771, 2.083, 7.445], [7.656, 3.997, 5.853], [1.206, 4.564, 9.96], [1.164, 9.407, 5.71], [3.706, 4.853, 8.044], [9.131, 0.048, 5.951], [4.735, 4.792, 9.327], [3.899, 6.18, 7.109], [7.971, 3.725, 10.341], [9.299, 10.493, 7.581], [5.461, 4.012, 13.266], [4.536, 3.99, 11.911], [4.01, 7.507, 13.029], [9.624, 7.906, 7.668], [1.451, 9.995, 10.806], [2.746, 6.215, 17.24], [8.265, 3.489, 11.915], [5.675, 10.027, 9.566], [0.422, 7.996, 5.302], [2.906, 0.129, 10.435], [5.708, 6.179, 11.471], [4.526, 5.222, 10.863], [3.931, 3.467, 7.213], [6.352, 2.299, 7.312], [4.395, 0.877, 6.401], [0.125, 0.099, 5.245], [2.744, 9.601, 5.452], [8.486, 9.559, 12.598], [1.706, 2.144, 12.165], [9.46, 7.758, 6.032], [9.07, 7.037, 12.002], [7.792, 2.586, 6.659], [8.871, 6.288, 5.812], [5.393, 5.499, 13.972], [7.0, 3.829, 12.833], [6.762, 7.723, 13.231], [8.246, 1.367, 5.669], [5.78, 8.443, 9.913], [8.867, 2.793, 7.87], [1.07, 2.69, 13.608], [2.251, 5.004, 8.743], [7.91, 5.144, 8.193], [1.345, 6.137, 14.772], [3.472, 9.816, 8.224], [0.309, 9.577, 9.685], [2.448, 2.857, 18.746], [9.365, 2.805, 17.143], [1.933, 9.745, 24.618], [6.159, 6.289, 20.766], [3.061, 0.982, 19.196], [6.833, 2.476, 17.292], [6.409, 4.612, 19.012], [7.175, 6.246, 24.621], [3.598, 9.709, 20.923], [6.393, 7.982, 18.877], [2.247, 7.994, 22.802], [9.99, 9.75, 24.569], [9.987, 6.254, 24.576], [6.104, 2.56, 20.468], [8.92, 2.758, 21.0], [6.028, 0.997, 24.19], [4.778, 4.504, 22.608], [8.62, 6.25, 23.099], [0.222, 0.937, 15.734], [5.057, 8.006, 20.5], [4.777, 0.997, 22.603], [7.503, 4.499, 22.806], [7.599, 6.329, 19.229], [7.502, 0.998, 22.805], [3.658, 6.256, 20.944], [4.733, 6.257, 24.566], [0.942, 6.217, 20.798], [3.614, 8.011, 19.071], [6.031, 4.498, 24.193], [4.746, 0.961, 20.482], [7.501, 7.999, 22.808], [4.981, 4.504, 20.492], [2.25, 0.997, 22.801], [10.03, 0.998, 22.615], [9.989, 2.748, 24.57], [7.176, 9.749, 24.621], [2.248, 4.501, 22.796], [3.365, 9.746, 23.085], [4.734, 9.749, 24.558], [10.143, 1.008, 20.482], [2.304, 9.593, 19.144], [0.785, 0.996, 24.196], [10.029, 4.501, 22.616], [6.027, 7.998, 24.194], [0.447, 0.575, 18.395], [0.786, 4.497, 24.197], [8.582, 1.092, 19.091], [0.783, 7.995, 24.2], [8.857, 9.792, 20.921], [1.932, 6.243, 24.62], [6.163, 9.803, 20.712], [1.932, 2.75, 24.612], [8.941, 4.419, 19.145], [3.65, 2.748, 20.938], [7.568, 2.926, 19.186], [3.368, 6.248, 23.088], [8.618, 9.748, 23.097], [4.735, 2.749, 24.557], [10.332, 4.509, 20.577], [7.176, 2.748, 24.617], [8.63, 10.226, 17.112], [0.793, 4.924, 18.599], [8.62, 2.748, 23.096], [10.264, 8.012, 20.496], [3.367, 2.75, 23.083], [8.893, 6.24, 20.906], [4.155, 2.443, 17.518], [10.03, 7.995, 22.615], [0.871, 2.718, 20.124], [2.372, 6.354, 19.279], [7.556, 9.659, 19.238], [4.777, 7.997, 22.605], [3.885, 5.929, 16.042], [5.749, 0.44, 18.55], [9.909, 4.668, 17.271], [5.323, 0.647, 15.661], [10.771, 5.405, 15.74], [7.182, 8.274, 10.679], [8.853, 8.07, 19.08], [4.431, 1.024, 13.943], [2.738, 5.292, 14.759], [7.765, 0.616, 13.051], [5.48, 1.5, 17.166], [2.698, 9.565, 16.963], [4.398, 7.697, 15.751], [5.982, 0.556, 12.886], [8.537, 5.87, 17.288], [5.002, 4.972, 16.606], [0.884, 9.844, 20.634], [8.065, 0.915, 14.563], [1.076, 7.951, 18.929], [1.36, 2.203, 15.333], [1.498, 3.095, 16.822], [2.823, 1.526, 15.24], [9.709, 0.95, 17.244], [5.003, 2.855, 14.252], [3.047, 8.748, 15.554], [1.68, 7.715, 15.143], [3.211, 1.65, 12.592], [3.436, 4.522, 19.136]]}, "run_times": ["melt and quench of 2 cells with the learned potential PET-MAD, 64 runs (172 atoms): 4,335 to 5,712 s each on 4 vCPUs (AMD EPYC).", "r²SCAN relaxation, 128 runs (172 atoms): 114 to 1,247 s each on 16 vCPUs (AMD EPYC, Intel Xeon).", "HSE06 single point, 4 runs (172 atoms): 740 to 2,369 s each on 16 vCPUs (AMD EPYC, Intel Xeon)."]}